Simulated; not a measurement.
{"formula": "HfNiGe", "space_group": "F-43m", "property": "effective masses", "method": {"name": "r²SCAN without spin–orbit coupling or phonons, as the bare bands' conductivity masses, averaged over each edge's carriers at 300 K", "program": "The DFT code and BoltzTraP2 26.3.1", "known_error": "We have no test on the edges of a gap that may lie between d levels, whose masses depend strongly on the functional."}, "notes": ["The distance to the next band is the least at one k-point, among the states within 0.1 eV of the edge.", "Spin–orbit coupling splits a degenerate valence top, and in our tests on nine cubic crystals made the holes' density-of-states mass 1.8 times lighter.", "The remaining notes are on the crystal's structure and ground state.", "In an intermetallic compound, boride, carbide or silicide of a transition metal, the gap in r²SCAN can be too wide as well as too narrow."], "values": {"electron_mass_mₑ": 0.64, "electron_density_of_states_mass_mₑ": 2.0, "effective_density_of_conduction_states_at_300_K_per_cm3": 7.1e+19, "conduction_bottom_at": "X", "distance_to_the_next_conduction_band_eV": 1.89, "hole_mass_mₑ": 0.7, "hole_density_of_states_mass_mₑ": 2.9, "effective_density_of_valence_states_at_300_K_per_cm3": 1.2e+20, "valence_top_at": "Γ", "distance_to_the_next_valence_band_eV": 0.0}, "structure": {"cell": {"a": 5.818}, "sites": [["Hf", "4a", 0, 0, 0], ["Ni", "4c", 0.25, 0.25, 0.25], ["Ge", "4b", 0.5, 0.5, 0.5]], "relaxed_in": "r²SCAN", "starting_structure": "a calculated one from the Open Quantum Materials Database"}, "ground_state": {"method": "r²SCAN", "program": "dft", "energy_above_hull_meV_per_atom": 0, "magnetic_order": "none"}, "notes_on_the_results": {"notes": ["Three bands meet at the valence top."]}, "run_times": {"this_property": ["r²SCAN single point with band energies, 7 runs (3 atoms, 432 k-points): from 5 s (bands at 2 k-points) to 11 s (bands at 320 k-points) on 4 vCPUs (AMD EPYC), summing to 61 s.", "BoltzTraP2, band interpolation and Boltzmann transport (3 atoms, 4 bands, 653 irreducible k-points): 45 s on 4 vCPUs (Intel Xeon).", "Together these used 7.1 vCPU-minutes."]}}